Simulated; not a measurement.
{"formula": "Co5Cu", "space_group": "Amm2", "property": "orbital make-up of the electronic states", "method": {"name": "r²SCAN, with Löwdin's projections of the states", "program": "our DFT code", "known_error": "In our tests on 61 crystals, our DFT code and VASP agreed within 0.05 eV on a centre and 1 point on a share nine times in ten, but another choice of orbitals often changes a share by 10 to 60% of itself, and typically moves a centre by 0.1 eV, or by 0.3 for an early metal's d and 0.7 for a metal's p."}, "notes": ["Our DFT code projects the states on free atoms' orbitals, made orthogonal by Löwdin's method, and our own script averages over energy, so counts and shares are approximate.", "A shell's centre is the mean energy of the middle 80% of its filled states, over all its element's atoms, and its marks are the means around their 10% and 90% points. Its count includes its share of the bonds, so a formally empty shell has one too.", "Energies are from the Fermi level, and states are counted down to −12 eV. A shell may have gaps between its marks, so its centre is a mean and needn't be a level. Weight in a distant band can pull a mark far out, and the centre too.", "Densities of states are of both spins, and are converged to about 5%, except beside narrow peaks and in dips. Those at the Fermi level are averaged over about 0.1 eV, so beside a steep edge they take in its tail.", "The rest of the states lies in shells that aren't named, such as most elements' outer s, or in no orbital, as between the atoms. Most metals' empty p shells aren't projected on, so their neighbours' counts and shares take in part of that weight.", "The remaining notes are on the crystal's structure and ground state.", "r²SCAN puts the magnetic metals Cr, Fe and Co too low in energy beside many of their compounds, so one that has been made can seem unstable, most of all where that element is among its competing phases.", "r²SCAN can give a metal moments that are too large, or that the real one lacks, and can choose the wrong order."], "values": {"filled_shells": {"Co 3d": {"electrons_per_atom": 7.8, "centre_eV": -2.73, "lower_mark_eV": -4.9, "upper_mark_eV": -0.9}, "Cu 3d": {"electrons_per_atom": 9.7, "centre_eV": -3.43, "lower_mark_eV": -4.9, "upper_mark_eV": -1.8}}, "states_at_the_fermi_level_per_eV_per_atom": 0.68, "mean_states_per_eV_per_atom_in_ranges_from_the_fermi_level": {"−1.5 to 0 eV": 1.05, "−0.3 to 0 eV": 0.76, "0 to 0.3 eV": 0.71, "0 to 1.5 eV": 1.04}, "shares_at_the_fermi_level_percent": {"Co 3d": 82, "Cu 3d": 3, "the rest": 15}, "states_at_the_fermi_level_per_eV_per_atom_of_its_element": {"Co 3d": 0.67, "Cu 3d": 0.11}}, "structure": {"cell": {"a": 4.035, "b": 2.476, "c": 12.971}, "sites": [["Co", "2a", 0, 0, 0], ["Co", "2a", 0, 0, 0.3302], ["Co", "2a", 0, 0, 0.6657], ["Co", "2b", 0.5, 0, 0.1089], ["Co", "2b", 0.5, 0, 0.7718], ["Cu", "2b", 0.5, 0, 0.441]], "relaxed_in": "r²SCAN", "starting_structure": "a calculated one from the Alexandria database"}, "ground_state": {"method": "r²SCAN", "program": "our DFT code", "energy_above_hull_meV_per_atom": 76, "magnetic_order": "ferromagnetic"}, "notes_on_the_results": {"notes": ["Within 1.5 eV of the Fermi level the density of states, per eV and atom and averaged over about 0.1 eV, is highest (2.26) at the lower end of that range. Within 1.5 eV of the Fermi level it is lowest (0.59) at the upper end of that range."]}, "run_times": {"this_property": ["Our DFT code, r²SCAN single point with density of states (6 atoms, 1,764 k-points, 11,664-point k-mesh for the density of states, spin-polarised): 3.4 min on 16 vCPUs (Intel Xeon)."]}}